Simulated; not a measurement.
{"formula": "Ga27As25N2", "space_group": "P1", "property": "band gap", "method": {"name": "HSE06, without phonons or spin–orbit coupling, but for the values that name the coupling", "program": "dft", "known_error": "In our tests on 27 semiconductors to which it gave under 1 eV, HSE06 missed the measured gap by 0.2 eV on average."}, "notes": ["Whether the gap is direct is left open, since the calculated cell is nearly 27 copies of a smaller one, whose bands it folds together.", "In our tests on 16 gaps under 4 eV, HSE06 with the coupling was 0.2 eV narrower than measured on average, and it can be 1 eV narrower in an ionic crystal."], "values": {"band_gap_eV": 0.85, "gap_type": null, "least_direct_gap_eV": null, "band_gap_with_spin_orbit_eV": 0.78}, "structure": {"cell": {"a": 6.827, "b": 11.843, "c": 16.241, "alpha": 108.83, "beta": 94.22, "gamma": 106.66}, "sites": [["Ga", "1a", 0, 0, 0], ["Ga", "1a", 0.005, 0.7771, 0.5766], ["Ga", "1a", 0.0441, 0.2537, 0.4523], ["Ga", "1a", 0.0699, 0.5144, 0.889], ["Ga", "1a", 0.1243, 0.7805, 0.3456], ["Ga", "1a", 0.1499, 0.0234, 0.7582], ["Ga", "1a", 0.1917, 0.2962, 0.2286], ["Ga", "1a", 0.2126, 0.5562, 0.6735], ["Ga", "1a", 0.2591, 0.812, 0.1152], ["Ga", "1a", 0.3182, 0.0823, 0.5838], ["Ga", "1a", 0.3308, 0.3274, 0.9962], ["Ga", "1a", 0.3931, 0.5933, 0.4576], ["Ga", "1a", 0.4009, 0.8521, 0.8919], ["Ga", "1a", 0.4479, 0.1089, 0.3432], ["Ga", "1a", 0.4815, 0.3498, 0.7583], ["Ga", "1a", 0.505, 0.9001, 0.6687], ["Ga", "1a", 0.5244, 0.6267, 0.2271], ["Ga", "1a", 0.5962, 0.1507, 0.1204], ["Ga", "1a", 0.6149, 0.3805, 0.5745], ["Ga", "1a", 0.6612, 0.6576, 0.997], ["Ga", "1a", 0.7141, 0.9264, 0.4518], ["Ga", "1a", 0.7398, 0.1815, 0.8907], ["Ga", "1a", 0.7899, 0.4508, 0.3529], ["Ga", "1a", 0.8084, 0.7045, 0.7774], ["Ga", "1a", 0.8335, 0.2269, 0.6674], ["Ga", "1a", 0.8549, 0.9579, 0.2239], ["Ga", "1a", 0.9289, 0.4808, 0.1194], ["As", "1a", 0.0148, 0.3787, 0.9766], ["As", "1a", 0.0763, 0.6492, 0.4355], ["As", "1a", 0.0883, 0.9002, 0.8571], ["As", "1a", 0.1325, 0.1536, 0.3103], ["As", "1a", 0.1541, 0.406, 0.748], ["As", "1a", 0.2092, 0.6773, 0.203], ["As", "1a", 0.2795, 0.1946, 0.0863], ["As", "1a", 0.3216, 0.4477, 0.5386], ["As", "1a", 0.3472, 0.7101, 0.9742], ["As", "1a", 0.3971, 0.9792, 0.4354], ["As", "1a", 0.4203, 0.222, 0.8521], ["As", "1a", 0.4722, 0.4912, 0.3146], ["As", "1a", 0.4891, 0.755, 0.7508], ["As", "1a", 0.5375, 0.0068, 0.2018], ["As", "1a", 0.6102, 0.5227, 0.0847], ["As", "1a", 0.6573, 0.7968, 0.542], ["As", "1a", 0.6817, 0.0472, 0.9783], ["As", "1a", 0.7248, 0.3015, 0.4318], ["As", "1a", 0.7456, 0.5539, 0.8536], ["As", "1a", 0.8043, 0.8224, 0.3113], ["As", "1a", 0.819, 0.0811, 0.747], ["As", "1a", 0.8753, 0.3468, 0.2084], ["As", "1a", 0.8992, 0.5998, 0.6399], ["As", "1a", 0.942, 0.8552, 0.0813], ["As", "1a", 0.9883, 0.1222, 0.5424], ["N", "1a", 0.2452, 0.9448, 0.6452], ["N", "1a", 0.5618, 0.2589, 0.6445]], "relaxed_in": "r²SCAN", "starting_structure": "a calculated one from the Open Quantum Materials Database"}, "ground_state": {"method": "r²SCAN", "program": "dft", "energy_above_hull_meV_per_atom": 58, "band_gap_eV": 0.47, "magnetic_order": "none"}, "notes_on_the_results": {"notes": ["The gap with spin–orbit coupling is HSE06's, less the 0.07 eV that the coupling takes from the gap in r²SCAN on this structure."]}, "run_times": {"this_property": ["HSE06 single point with band energies (54 atoms, 6 k-points, bands at 2 k-points): 1.9 min on 32 vCPUs (AMD EPYC).", "r²SCAN+SOC single point with band energies (54 atoms, 24 k-points, with a search for the band edges over many further k-points): 16 min on 16 vCPUs (AMD EPYC).", "Together these used 5.3 vCPU-hours.", "Of these, the runs added for a study of the band edges with spin–orbit coupling (methods run: r²SCAN+SOC) used 4.3 vCPU-hours.", "A calculation may also rest on runs that weren't added for it."]}}